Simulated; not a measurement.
{"formula": "CdBeS2", "space_group": "I-42d", "property": "point defect", "of": {"defect": "interstitial H"}, "method": {"name": "DD-RSH-CAM supercell at one k-point, with the atoms held where r²SCAN left them after a search in PBEsol, and corrected for its size", "program": "VASP 6.6.1, with our DFT code for the band gap and the permittivities, and pydefect 0.10.1 for the correction", "known_error": "Hydrogen's levels were 0.13 eV from measured ones on average in eight semiconductors, though in wide gaps it came out deep where a shallow state is also seen."}, "notes": ["Charges from +1 to −1 were calculated, in a supercell of 48 atoms whose images lie 10.0 Å apart. There, at one mean-value k-point, away from Γ, VASP relaxed ten defect structures with PBEsol, and then, with r²SCAN, the best at each charge that the defect held. A relaxation stops, often at its first step in the second functional, once it is predicted to gain under 4 meV more in the first or 8 meV in the second, and that gain is counted. One that runs out of steps may have up to 50 meV left. The size correction (after Kumagai and Oba) uses a static permittivity of 8.9 to 9.0 by axis.", "VASP then ran DD-RSH-CAM on four of the defect's structures and on the perfect cell, with the atoms held. Those are the states that were stable in r²SCAN or might become so, and the hybrid hasn't tested any other charge. The valence-band top is the perfect cell's highest level, moved by r²SCAN's step from its k-point to the true top, and the gap of 4.1 eV is DD-RSH-CAM's by our DFT code. DD-RSH-CAM's share of exact exchange falls from 100% at short range to 19% at long range, which is the inverse of the crystal's electronic permittivity, and is half way between at 0.4 Å.", "Only its likeliest places were calculated, so a lower one may have been missed. Only the nearest neighbours are listed, so longer bonds may be left out.", "The remaining notes are on the crystal's structure and ground state.", "The gap in r²SCAN is typically 20 to 30% too narrow, by our tests."], "structure": {"cell": {"a": 5.47, "c": 10.183}, "sites": [["Cd", "4a", 0, 0, 0], ["Be", "4b", 0, 0, 0.5], ["S", "8d", 0.3137, 0.25, 0.125]], "relaxed_in": "r²SCAN", "starting_structure": "a calculated one from the Alexandria database"}, "values": {"host_band_gap_eV": 4.06, "stable_charges": [1, -1], "transition_levels": [{"charges": "+1/-1", "above_valence_band_eV": 2.65, "below_conduction_band_eV": 1.41}]}, "ground_state": {"method": "r²SCAN", "program": "our DFT code", "energy_above_hull_meV_per_atom": 36, "magnetic_order": "none"}, "notes_on_the_results": {"notes": ["As the Fermi level rises through the gap, the defect's charge goes from +1 to −1. (+1/−1) lies 2.65 eV above the valence-band top and 1.41 eV below the conduction-band bottom. It takes more than one electron at once (negative U), and there the charge 0 lies 0.74 eV higher.", "Counting from the valence-band top, the study from r²SCAN's energies, in HSE06's gap of 3.5 eV, has (+1/−1) at 2.23 eV. That puts (+1/−1) 1.29 eV below HSE06's conduction-band bottom.", "At a charge of +1, it has 1 S at 1.33 Å. At a charge of −1, it has 1 Be at 1.45 Å and 2 Cd at 2.08 to 2.16 Å, and one Be atom has moved 0.9 Å towards it."]}, "run_times": {"this_property": ["Our DFT code, r²SCAN DFPT permittivity and Born charges with their ground state (8 atoms, 5×5×5 k-mesh, further k-points of its own for the field's response): 11 s on 16 vCPUs (AMD EPYC).", "Our DFT code, RPA@r²SCAN dielectric matrix at one q-point with its ground state (8 atoms, 4 k-points, 636 empty bands, 150 eV screening cutoff): 13 s on 16 vCPUs (Intel Xeon).", "Our DFT code, DD-RSH-CAM single point (8 atoms, 75 k-points): 33 s on 16 vCPUs (Intel Xeon).", "Our DFT code, r²SCAN single point (8 atoms, 75 k-points): 7 s on 4 vCPUs (Intel Xeon).", "Our DFT code, HSE06 single point (8 atoms, 75 k-points): 28 s on 16 vCPUs (Intel Xeon).", "Our DFT code, r²SCAN single point with band energies (8 atoms, 147 k-points, bands at 4 k-points): 8 s on 4 vCPUs (Intel Xeon).", "Our DFT code, r²SCAN DFPT Γ-point phonons, permittivity and Born charges with their ground state (8 atoms, 5×5×5 k-mesh, further k-points of its own for the field's response): 19 s on 16 vCPUs (AMD EPYC).", "pydefect, finite-size charge corrections, 20 runs: 2 to 4 s each on 4 vCPUs (Intel Xeon), summing to 50 s.", "Its runs, timed or not, include those on the perfect crystal, and the semilocal search for the defect's structures."]}}